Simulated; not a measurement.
{"material": "amorphous Ti₀.₉Sc₀.₁O₁.₉₅ on monolayer MoTe₂", "family": "amorphous insulators on monolayer channels", "design": {"channel": "MoTe2", "host": "Ti", "guest": "Sc", "share": 0.1, "nitrogen": 0}, "what": "one cell of amorphous Ti₀.₉Sc₀.₁O₁.₉₅", "formula": "Sc4Ti32O70", "method": "Quenched from the melt with the learned potential PET-MAD, which also gave the vibrations, and relaxed with its cell in r²SCAN (our DFT code). The gap with vibrations is from one snapshot, so its difference from the gap at rest is noisy. A gap is at Γ. It passes over one filled level for every 20 anions, and up to as many empty ones that are spread over fewer than ten atoms. Our DFT code is version 0.2.0, and VASP is version 6.6.1, in our patched build r10. PET-MAD gives forces in two ways, as the gradient of its energy and by a quicker direct prediction, which needn't agree with it. This cell was quenched with the gradient, and the glasses in the method's own check against measurements with the direct forces. The optical permittivity is from r²SCAN in VASP.", "check_against_measurements": {"summary": "This method failed its check, against 20 barriers for holes by photoemission on MoS₂ and WS₂ of one or more layers. A change of insulator was 1.31 eV off (root mean square), where 0.5 was allowed and predicting no change gives 1.28. The values were 1.0 eV off, and the worst, one each of TiO₂ and ZnO, 2.5 eV. Three changes of channel on silica were 0.95 eV off, against 0.57. Six conduction edges by internal photoemission were from 0.4 eV too low to 1.4 eV too high. These figures are from before hydrogen was tethered to the anions in the melt. The channel's gap, which the barrier for electrons subtracts, is unchecked, as are the density, the permittivity and the bonds.", "properties": {}}, "caveats": ["By our own rule, a cell is partly crystallised if its cations' strongest Bragg peak is over half a perfect crystal's. Glassy ones have 0.15 to 0.4 of it, and some lie between.", "The hybrid's gaps of these glasses can miss those of real films by about 2 eV either way. Silica's is 9.9 eV against a measured 8.9 (Afanas'ev and Stesmans, 2000)."], "quench_ps": 14.7, "partly_crystallised": false, "density_g_cm3": 3.361, "optical_permittivity_zz": 4.636, "gap_ev": {"r2scan": 3.325, "hse06": 4.53, "dielectric_dependent_pbe0": 4.966, "dielectric_dependent_pbe0_with_vibrations": 4.701}, "cations": {"Sc": {"anions_around": 5.75, "median_bond_angstrom": 2.118}, "Ti": {"anions_around": 5.25, "median_bond_angstrom": 1.91}}, "largest_force_left_ev_angstrom": 0.049, "structure_from_learned_potential": {"lattice_angstrom": [[11.239, 0.0, 0.0], [0.0, 11.239, 0.0], [0.0, 0.0, 11.239]], "sites_fractional": [["Ti", 0.9432, 0.6142, 0.4371], ["O", 0.7334, 0.7857, 0.7431], ["O", 0.8273, 0.705, 0.5192], ["Ti", 0.0418, 0.6233, 0.766], ["O", 0.088, 0.2278, 0.1572], ["O", 0.5529, 0.0666, 0.0718], ["O", 0.2247, 0.4129, 0.0792], ["Ti", 0.1782, 0.3722, 0.725], ["O", 0.4445, 0.472, 0.1832], ["O", 0.4542, 0.1219, 0.5215], ["O", 0.957, 0.0037, 0.0413], ["O", 0.1511, 0.7237, 0.6718], ["O", 0.8319, 0.7973, 0.9926], ["O", 0.0684, 0.7103, 0.3976], ["Ti", 0.5482, 0.0494, 0.8864], ["Sc", 0.8651, 0.3362, 0.623], ["Ti", 0.4565, 0.7891, 0.9734], ["O", 0.1399, 0.1772, 0.8847], ["Ti", 0.4938, 0.7678, 0.5162], ["Ti", 0.2986, 0.7953, 0.6991], ["O", 0.8746, 0.594, 0.7612], ["Ti", 0.4602, 0.3144, 0.8285], ["Ti", 0.4204, 0.0462, 0.6587], ["O", 0.0418, 0.314, 0.6308], ["O", 0.6203, 0.2499, 0.3431], ["O", 0.464, 0.7722, 0.363], ["O", 0.3984, 0.97, 0.9445], ["Ti", 0.3996, 0.023, 0.1165], ["O", 0.6379, 0.8432, 0.507], ["O", 0.2892, 0.6561, 0.1271], ["O", 0.7289, 0.0406, 0.8888], ["O", 0.3545, 0.6843, 0.5821], ["Ti", 0.8163, 0.4697, 0.1793], ["Ti", 0.7548, 0.8747, 0.8741], ["O", 0.5087, 0.3808, 0.6931], ["Ti", 0.7682, 0.1953, 0.3467], ["O", 0.7427, 0.4768, 0.5855], ["O", 0.686, 0.8621, 0.1818], ["O", 0.1499, 0.4599, 0.2956], ["Ti", 0.7602, 0.653, 0.6565], ["Sc", 0.2028, 0.6123, 0.5105], ["O", 0.868, 0.2576, 0.9664], ["Sc", 0.9174, 0.1609, 0.1047], ["Ti", 0.3893, 0.1294, 0.3722], ["Ti", 0.139, 0.1247, 0.2893], ["Ti", 0.0524, 0.8417, 0.2864], ["O", 0.5095, 0.4143, 0.9476], ["Ti", 0.2176, 0.2768, 0.9949], ["O", 0.2315, 0.1082, 0.4345], ["O", 0.8259, 0.2386, 0.4855], ["Ti", 0.011, 0.8745, 0.9706], ["Ti", 0.5236, 0.3786, 0.3044], ["Ti", 0.7767, 0.8881, 0.4483], ["O", 0.2951, 0.35, 0.8562], ["Ti", 0.933, 0.021, 0.6874], ["O", 0.2315, 0.4827, 0.6352], ["O", 0.0435, 0.7116, 0.8907], ["O", 0.7249, 0.0258, 0.372], ["O", 0.4874, 0.0301, 0.2776], ["O", 0.9555, 0.4423, 0.0995], ["O", 0.5864, 0.6382, 0.6183], ["O", 0.8503, 0.1592, 0.7145], ["O", 0.4086, 0.8888, 0.5912], ["O", 0.3684, 0.7522, 0.8373], ["O", 0.3901, 0.2806, 0.3211], ["O", 0.4065, 0.1456, 0.8035], ["O", 0.0178, 0.5529, 0.558], ["O", 0.008, 0.7949, 0.1386], ["O", 0.0693, 0.2513, 0.3849], ["Ti", 0.2816, 0.5137, 0.1959], ["O", 0.2966, 0.6149, 0.3466], ["O", 0.7929, 0.6339, 0.1994], ["O", 0.7447, 0.4948, 0.0145], ["O", 0.0709, 0.0646, 0.6233], ["O", 0.5256, 0.47, 0.4353], ["O", 0.2738, 0.9703, 0.7335], ["O", 0.5321, 0.6549, 0.024], ["O", 0.5923, 0.8674, 0.9253], ["O", 0.0634, 0.4657, 0.8255], ["O", 0.2151, 0.8516, 0.2913], ["O", 0.4082, 0.8544, 0.1273], ["O", 0.9274, 0.9218, 0.8185], ["O", 0.0311, 0.0095, 0.2937], ["O", 0.1623, 0.9326, 0.946], ["Ti", 0.8266, 0.7802, 0.1626], ["Ti", 0.3348, 0.7517, 0.2591], ["O", 0.2833, 0.08, 0.225], ["O", 0.8628, 0.2924, 0.2418], ["O", 0.9148, 0.4878, 0.3313], ["O", 0.6, 0.2169, 0.8726], ["Ti", 0.7664, 0.21, 0.8504], ["O", 0.6527, 0.4269, 0.2004], ["Ti", 0.031, 0.3663, 0.2638], ["Ti", 0.6436, 0.0115, 0.2114], ["Ti", 0.2501, 0.0498, 0.8799], ["Sc", 0.8889, 0.4439, 0.9187], ["O", 0.3185, 0.157, 0.0224], ["O", 0.2509, 0.2391, 0.6395], ["O", 0.558, 0.0038, 0.7293], ["O", 0.7631, 0.11, 0.1754], ["Ti", 0.1315, 0.1947, 0.5489], ["O", 0.7897, 0.3616, 0.7876], ["O", 0.8643, 0.9468, 0.5655], ["Ti", 0.5773, 0.5025, 0.0588], ["Ti", 0.5819, 0.4797, 0.5842], ["O", 0.8776, 0.8258, 0.3231]]}, "structure_after_r2scan": {"lattice_angstrom": [[11.338, 0.24, 0.062], [0.24, 11.123, 0.099], [0.062, 0.099, 11.098]], "sites_fractional": [["Ti", 0.9495, 0.6181, 0.4263], ["O", 0.742, 0.7822, 0.7366], ["O", 0.8263, 0.7015, 0.5101], ["Ti", 0.0559, 0.606, 0.7618], ["O", 0.0917, 0.2247, 0.1491], ["O", 0.5528, 0.0656, 0.0637], ["O", 0.221, 0.4119, 0.0918], ["Ti", 0.1713, 0.3623, 0.74], ["O", 0.442, 0.4759, 0.1898], ["O", 0.4573, 0.1262, 0.5204], ["O", 0.9424, 0.9889, 0.0358], ["O", 0.1509, 0.7363, 0.6608], ["O", 0.841, 0.7791, 0.9854], ["O", 0.0732, 0.7157, 0.3939], ["Ti", 0.5508, 0.0462, 0.8797], ["Sc", 0.8613, 0.329, 0.6269], ["Ti", 0.4561, 0.7911, 0.9672], ["O", 0.1428, 0.1904, 0.8748], ["Ti", 0.4937, 0.7673, 0.5134], ["Ti", 0.2965, 0.7976, 0.6927], ["O", 0.8869, 0.5841, 0.7552], ["Ti", 0.4583, 0.3151, 0.8373], ["Ti", 0.4194, 0.0466, 0.6562], ["O", 0.0376, 0.3163, 0.6348], ["O", 0.6169, 0.2538, 0.3529], ["O", 0.4631, 0.766, 0.3583], ["O", 0.3997, 0.9701, 0.9412], ["Ti", 0.4025, 0.023, 0.1154], ["O", 0.6341, 0.8437, 0.4966], ["O", 0.282, 0.6591, 0.1296], ["O", 0.7293, 0.0313, 0.8818], ["O", 0.3584, 0.6797, 0.5834], ["Ti", 0.8109, 0.4688, 0.1849], ["Ti", 0.7572, 0.8647, 0.8717], ["O", 0.5021, 0.3937, 0.7041], ["Ti", 0.767, 0.1976, 0.3477], ["O", 0.7398, 0.4741, 0.5904], ["O", 0.6955, 0.8692, 0.1724], ["O", 0.1422, 0.4697, 0.3041], ["Ti", 0.7686, 0.6455, 0.6532], ["Sc", 0.2009, 0.619, 0.5164], ["O", 0.8724, 0.2477, 0.9716], ["Sc", 0.9241, 0.1461, 0.1139], ["Ti", 0.3895, 0.1349, 0.3724], ["Ti", 0.1414, 0.1241, 0.2895], ["Ti", 0.0524, 0.8461, 0.2794], ["O", 0.5102, 0.4019, 0.9635], ["Ti", 0.2087, 0.2796, 0.002], ["O", 0.2348, 0.1062, 0.4364], ["O", 0.828, 0.2331, 0.4866], ["Ti", 0.0165, 0.8666, 0.9612], ["Ti", 0.5189, 0.3857, 0.3175], ["Ti", 0.7751, 0.8857, 0.4454], ["O", 0.2951, 0.3537, 0.8639], ["Ti", 0.9352, 0.0154, 0.6803], ["O", 0.1999, 0.5054, 0.6758], ["O", 0.0596, 0.7006, 0.8827], ["O", 0.7274, 0.0283, 0.368], ["O", 0.4916, 0.0352, 0.2749], ["O", 0.9568, 0.442, 0.1015], ["O", 0.5908, 0.6456, 0.6258], ["O", 0.8538, 0.1557, 0.7184], ["O", 0.4007, 0.8906, 0.58], ["O", 0.3682, 0.7555, 0.8339], ["O", 0.3852, 0.2908, 0.3294], ["O", 0.4089, 0.1477, 0.8005], ["O", 0.0215, 0.5583, 0.5515], ["O", 0.016, 0.7872, 0.1347], ["O", 0.0738, 0.2531, 0.3811], ["Ti", 0.2771, 0.5172, 0.2048], ["O", 0.2955, 0.6151, 0.3508], ["O", 0.7963, 0.6361, 0.2043], ["O", 0.742, 0.4891, 0.0235], ["O", 0.069, 0.0658, 0.6142], ["O", 0.5175, 0.4805, 0.4473], ["O", 0.2745, 0.9775, 0.7309], ["O", 0.5268, 0.6502, 0.0237], ["O", 0.5959, 0.8596, 0.9229], ["O", 0.0564, 0.446, 0.8445], ["O", 0.2138, 0.8605, 0.2909], ["O", 0.4081, 0.8536, 0.1267], ["O", 0.9341, 0.9127, 0.8115], ["O", 0.0249, 0.0201, 0.274], ["O", 0.159, 0.9389, 0.9441], ["Ti", 0.834, 0.7794, 0.1564], ["Ti", 0.3325, 0.7537, 0.2587], ["O", 0.2885, 0.0857, 0.2255], ["O", 0.8671, 0.2913, 0.2437], ["O", 0.9154, 0.4849, 0.3319], ["O", 0.6015, 0.2112, 0.8653], ["Ti", 0.7691, 0.2039, 0.8574], ["O", 0.6513, 0.438, 0.2181], ["Ti", 0.034, 0.3761, 0.2504], ["Ti", 0.646, 0.019, 0.2048], ["Ti", 0.2505, 0.0535, 0.8774], ["Sc", 0.8875, 0.4347, 0.922], ["O", 0.3136, 0.1563, 0.0204], ["O", 0.2492, 0.2488, 0.6344], ["O", 0.5544, 0.9917, 0.7238], ["O", 0.7576, 0.123, 0.1703], ["Ti", 0.1294, 0.2008, 0.5459], ["O", 0.7849, 0.3577, 0.7945], ["O", 0.8615, 0.9439, 0.5622], ["Ti", 0.5738, 0.4993, 0.0671], ["Ti", 0.5794, 0.4876, 0.5946], ["O", 0.8828, 0.8299, 0.3175]]}, "run_times": ["r²SCAN and HSE06 on the channel in our DFT code, 2 runs (3 to 12 atoms): 17 to 235 s each on 16 vCPUs (AMD EPYC, Intel Xeon).", "melt and quench of the film with PET-MAD, 16 runs (142 atoms): 2,357 to 2,629 s each on 4 vCPUs (AMD EPYC).", "relaxation of the sheet on the film with PET-MAD and D3, 16 runs (178 atoms): 310 to 706 s each on 4 vCPUs (AMD EPYC, Intel Xeon).", "r²SCAN+rVV10 relaxation of the stack in our DFT code, 16 runs (178 atoms): 113 to 426 s each on 16 vCPUs (AMD EPYC, Intel Xeon).", "melt, quench and vibrations of the glass with PET-MAD, on its energy's gradient, 6 runs (106 atoms): 3,785 to 3,989 s each on 4 vCPUs (AMD EPYC).", "r²SCAN relaxation of the glass in our DFT code, 6 runs (106 atoms): 157 to 917 s each on 16 vCPUs (AMD EPYC, Intel Xeon).", "levels of the glass in our DFT code, once with HSE06 and twice with dielectric-dependent PBE0, 6 runs (106 atoms): 268 to 999 s each on 16 vCPUs (AMD EPYC, Intel Xeon)."]}